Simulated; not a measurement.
{"formula": "Cs2SO4", "space_group": "Pnma", "property": "the optical frequencies, with the atoms that move in each", "method": {"name": "lattice dynamics at Γ, starting from the crystal as relaxed in revTPSS", "program": "VASP 6.6.1", "run_in": "revTPSS", "as_run": ["VASP calculated the vibrations at Γ from displacements in revTPSS, for the relaxed crystal."], "in_general": "The harmonic frequencies at the zone centre of the primitive cell are calculated in the ground state's own method and magnetic order, for a metal or an insulator. They leave out the longitudinal shift, anharmonicity and the rest of the zone, so they can't show that a crystal is stable. Against 15 or more crystals' measurements, r²SCAN's and HSE06's highest frequency was typically 2 or 3% off, more if soft. Our DFT code gives the force constants, or VASP the forces on displaced atoms, from which our own scripts take them. The scripts impose the crystal's symmetry and the acoustic sum rule, and find the modes."}, "notes": ["VASP calculated the vibrations at Γ from displacements in revTPSS, for the relaxed crystal."], "structure": {"cell": {"a": 8.447, "b": 6.272, "c": 11.017}, "sites": [["Cs", "4c", 0.0124, 0.25, 0.1939], ["Cs", "4c", 0.3327, 0.25, 0.908], ["S", "4c", 0.2581, 0.25, 0.5834], ["O", "4c", 0.2057, 0.25, 0.4532], ["O", "4c", 0.4345, 0.25, 0.591], ["O", "8d", 0.1938, 0.0549, 0.6446]], "relaxed_in": "revTPSS", "starting_structure": "a measured one from the Crystallography Open Database"}, "values": {"lowest_optical_vibration_at_Γ_in_cm⁻¹": 33, "highest_vibration_at_Γ_without_the_longitudinal_shift_in_cm⁻¹": 1103}, "notes_on_the_results": {"notes": ["Optical vibrations at Γ in cm⁻¹, each with the element that has the largest share of its kinetic energy: 33 (80% Cs), 38 (90% Cs), 42 (98% Cs), 43 (97% Cs), 44 (76% Cs), 45 (92% Cs), 48 (95% Cs), 48 (98% Cs), 48 (96% Cs), 49 (99% Cs), 52 (96% Cs), 54 (85% Cs), 55 (88% Cs), 56 (77% Cs), 57 (97% Cs), 59 (89% Cs), 61 (92% Cs), 61 (94% Cs), 65 (89% Cs), 73 (83% Cs), 74 (83% Cs), 76 (69% O), 78 (66% O), 84 (56% O), 87 (67% O), 87 (71% O), 88 (61% O), 90 (61% O), 92 (50% O), 94 (63% O), 94 (75% O), 99 (88% O), 100 (95% O), 102 (97% O), 103 (89% O), 107 (92% O), 107 (85% O), 108 (81% O), 109 (61% O), 109 (84% O), 111 (75% O), 113 (91% O), 116 (91% O), 117 (71% O), 128 (64% O), 416 (100% O), 418 (100% O), 418 (100% O), 421 (100% O), 422 (100% O), 422 (100% O), 423 (100% O), 424 (100% O), 574 (78% O), 575 (78% O), 576 (79% O), 577 (78% O), 578 (78% O), 579 (78% O), 579 (78% O), 579 (78% O), 581 (78% O), 582 (80% O), 583 (79% O), 588 (81% O), 929 (100% O), 929 (100% O), 929 (100% O), 929 (100% O), 1045 (54% O), 1051 (54% O), 1051 (54% O), 1052 (54% O), 1052 (54% O), 1053 (54% O), 1055 (54% O), 1070 (55% O), 1082 (55% O), 1086 (54% O), 1097 (54% O), 1103 (54% O). In a polar crystal these are the transverse frequencies.", "Each element's frequency in cm⁻¹, if one of its atoms moved in every primitive cell, all in step, with the other atoms held, as a root mean square over sites and directions: Cs 59, S 771 and O 571. The root mean square of all the frequencies at Γ, with the three acoustic ones as zero, is 522 cm⁻¹."]}, "run_times": {"this_calculation": ["VASP, revTPSS forces in one displaced cell for Γ phonons, 26 runs (28 atoms, 16 k-points): 3.0 to 21 min each on 16 vCPUs, summing to 2.4 h."]}}